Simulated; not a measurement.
{"formula": "Rb2TbNpO6", "space_group": "Fm-3m", "property": "relaxed structure and formation energy", "method": {"name": "r²SCAN", "program": "Our DFT code, and our DFT code for spin–orbit coupling", "known_error": "On compounds of Pa to Cm in our tests, with or without rVV10, it missed over 50 measured formation enthalpies by 0.07 to 0.08 eV per atom and 147 volumes by 2.2% on average."}, "notes": ["A learned potential took the relaxation's first steps, and DFT finished it. No distortion of lower symmetry was looked for, except any that an order of spins or orbitals brings, so the crystal may be unstable against one.", "The values with spin–orbit coupling rest on a further run, with no atom moved. All the others leave it out. With Pa to Cm we haven't tested the coupling's effect on the formation energy against measurement, and it can differ much between functionals and between programs.", "The hull is built from a list of measured and predicted phases of these elements, in the same method. Most of those were relaxed by a learned potential and then loosely by DFT, which in a few left the potential's cell as it was.", "Our list of phases has no other structure of this formula, so none was compared.", "Tb is calculated as trivalent, with its 4f electrons held in the core, so their moment and levels are left out. Its PAW file is pslibrary's, regenerated with an added f projector that was set by agreement with VASP.", "Neptunium has no stable isotope, so this crystal is radioactive.", "With spin–orbit coupling a gap in r²SCAN is usually too narrow, so it needn't be nearer the real one than the gap without."], "structure": {"cell": {"a": 8.619}, "sites": [["Rb", "8c", 0.25, 0.25, 0.25], ["Tb", "4a", 0, 0, 0], ["Np", "4b", 0.5, 0.5, 0.5], ["O", "24e", 0.2653, 0, 0]], "relaxed_in": "r²SCAN", "before_relaxation": {"source": "a calculated one from the Alexandria database", "space_group": "Fm-3m", "cell": {"a": 8.699}, "sites": [["Rb", "8c", 0.25, 0.25, 0.25], ["Tb", "4a", 0, 0, 0], ["Np", "4b", 0.5, 0.5, 0.5], ["O", "24e", 0.2652, 0, 0]]}}, "values": {"formation_energy_eV_per_atom": -2.85, "energy_above_hull_meV_per_atom": 22, "band_gap_eV": 1.38, "gap_is_direct": false, "least_direct_gap_eV": 1.4, "density_g_per_cm3": 6.88, "volume_Å3_per_atom": 16.01, "magnetic_order_without_4f_moments": "none", "formation_energy_with_spin_orbit_eV_per_atom": -2.892, "band_gap_with_spin_orbit_eV": 1.06, "least_direct_gap_with_spin_orbit_eV": 1.08, "dimensions_of_bonding": 3, "is_polar": false, "nearest_neighbours_Å": {"Np–O": 2.02, "Tb–O": 2.29, "Rb–O": 3.05}, "neighbours": {"Rb": "12 O at 3.05 Å [RbO₁₂ cuboctahedron]", "Tb": "6 O at 2.29 Å [TbO₆ octahedron]", "Np": "6 O at 2.02 Å [NpO₆ octahedron]", "O": "1 Np at 2.02 Å, 1 Tb at 2.29 Å and 4 Rb at 3.05 Å"}, "shortest_distances_of_other_pairs_Å": {"Rb–Tb": 3.73, "Rb–Np": 3.73}, "lowest_mixture_of_other_formulas": [{"formula": "Rb2NpO4", "space_group": "I4/mmm", "share_of_atoms": 0.583, "formation_energy_eV_per_atom": -2.708, "structure_is_from": "the Materials Project"}, {"formula": "Tb6NpO12", "space_group": "R-3", "share_of_atoms": 0.317, "formation_energy_eV_per_atom": -3.787, "structure_is_from": "Alexandria"}, {"formula": "RbO2", "space_group": "Immm", "share_of_atoms": 0.1, "formation_energy_eV_per_atom": -0.936, "structure_is_by_analogy": true}], "energy_above_that_mixture_meV_per_atom": 22}, "notes_on_the_results": {"notes": ["Through its 6 O, Tb shares corners with 6 Np. Through its 6 O, Np shares corners with 6 Tb. That count leaves out Rb.", "The formation energy is relative to bcc Rb, hcp Tb (with weak ferromagnetic 5d moments in r²SCAN; another order or stacking of that metal may lie slightly lower), α-Np and O₂ molecules.", "Formation energies here have false steps from one lanthanide to the next. In our tests against measurement, and relative to La₂O₃, the sesquioxides in plain r²SCAN are bound too weakly by 0.4 eV for each Pr, 0.25 for Nd and 0.1 for Sm, and too strongly for Tb to Tm. The steps are smaller in alloys. The energy above the hull mostly cancels these steps. These calculations overstate the lanthanides' contraction. In our r²SCAN tests against measured cells, insulators' volumes were typically 2% too large with Pr or Nd and 1 to 2% too small with Dy to Tm, against 0.5% too large with Y, La or Lu. Tb's filled 4f level can really lie above the anions' bands, and narrow the gap greatly. Tb₂O₃'s measured optical gap is 3.8 eV (quoted by Gillen et al., arXiv:1208.0503), while in our test HSE06 gave 5.1 with Tb's 4f shell frozen. Tb is really tetravalent in oxides such as Na₂TbO₃, but is held trivalent here. By this crystal's formula, its anions need more than three electrons from each Tb, so it may really hold Tb⁴⁺, with another gap, a smaller volume and a lower energy.", "No moments survive from a start with parallel spins.", "The band gap is indirect, from a point near k = (1, 0.44, 0) to Γ. The least direct gap lies at a point near k = (0.57, 0.48, 0). Here k is in the reciprocal axes of the conventional cell.", "The earlier builds can't add it with PAW files that hold 4f electrons in the core. The two runs' gaps are 1.08 eV with the coupling and 1.41 eV without it, and the gap that is given adds that change to the ground state's own."]}, "run_times": {"relaxation_and_ground_state": ["The learned potential PET-OMat, first guess at the structure, which DFT may not use (10 atoms): 12 s on 4 vCPUs (AMD EPYC).", "Our DFT code, r²SCAN single point, 3 runs (10 atoms): from 6 s (6×6×6 k-mesh) to 30 s (4×4×4 k-mesh, spin-polarised) on 4 vCPUs (Intel Xeon), summing to 47 s.", "Our DFT code, r²SCAN relaxation (10 atoms, 4×4×4 k-mesh, 4 steps): 11 s on 4 vCPUs (Intel Xeon).", "Our DFT code, r²SCAN single point with band energies, 3 runs (10 atoms, 4×4×4 k-mesh): from 7 s (bands at 21 k-points) to 8 s (bands at 33 k-points) on 4 vCPUs (Intel Xeon), summing to 22 s.", "Our DFT code, r²SCAN single point with band energies (10 atoms, 4×4×4 k-mesh, bands at 9 k-points): 7 s on 4 vCPUs (Intel Xeon).", "Our DFT code, r²SCAN+SOC single point with band energies (10 atoms, 4×4×4 k-mesh, bands at 9 k-points, with a search for the band edges over many further k-points): 35 s on 4 vCPUs (Intel Xeon).", "Together these used 8.9 vCPU-minutes."]}}